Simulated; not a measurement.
{"formula": "RbTiO(AsO4)", "space_group": "Pna2_1", "property": "relaxed structure and ground state", "method": {"name": "revPBE", "program": "dft", "in_general": "The crystal is relaxed with density functional theory in a plane-wave PAW code, using revPBE, a GGA functional, with spin. DFT starts from a learned potential's guess (PET-MAD or PET-OMat) where that lies near the starting structure, and from the starting structure too where the guess goes far. A few collinear magnetic orders are tried wherever a moment survives, and the relaxation keeps the starting symmetry unless such an order lowers it. All this is at 0 K, for perfectly ordered crystals, without zero-point energy, spin–orbit coupling, a Hubbard U or long-range dispersion forces."}, "structure": {"cell": {"a": 13.606, "b": 6.851, "c": 11.005}, "sites": [["Rb", "4a", 0.1091, 0.196, 0], ["Rb", "4a", 0.1172, 0.7827, 0.2501], ["Ti", "4a", 0.1292, 0.5043, 0.5769], ["Ti", "4a", 0.2491, 0.7684, 0.8267], ["As", "4a", -0.0007, 0.3324, 0.3185], ["As", "4a", 0.1795, 0.0057, 0.5664], ["O", "4a", 0.0138, 0.5354, 0.6855], ["O", "4a", 0.0137, 0.4925, 0.4339], ["O", "4a", 0.1019, 0.8163, 0.8413], ["O", "4a", 0.103, 0.1922, 0.2943], ["O", "4a", 0.1088, 0.2053, 0.5995], ["O", "4a", 0.1109, 0.8043, 0.5298], ["O", "4a", 0.2185, 0.5587, 0.6853], ["O", "4a", 0.2176, 0.4458, 0.4377], ["O", "4a", 0.2443, 0.5456, 0.9424], ["O", "4a", 0.2432, 0.4597, 0.1868]], "relaxed_in": "revPBE", "starting_structure": "a measured one from the Crystallography Open Database", "before_relaxation": {"space_group": "Pna2_1", "cell": {"a": 13.26, "b": 6.677, "c": 10.766}, "sites": [["Rb", "4a", 0.1092, 0.1936, 0], ["Rb", "4a", 0.1171, 0.7824, 0.2474], ["Ti", "4a", 0.126, 0.5053, 0.5757], ["Ti", "4a", 0.2487, 0.7699, 0.8263], ["As", "4a", 0.0003, 0.3284, 0.3188], ["As", "4a", 0.1797, 0.005, 0.5642], ["O", "4a", 0.0106, 0.539, 0.686], ["O", "4a", 0.0122, 0.489, 0.4349], ["O", "4a", 0.1, 0.8235, 0.8382], ["O", "4a", 0.1052, 0.1877, 0.2965], ["O", "4a", 0.107, 0.2036, 0.5959], ["O", "4a", 0.1102, 0.8031, 0.5286], ["O", "4a", 0.2176, 0.5566, 0.6853], ["O", "4a", 0.2187, 0.4524, 0.4357], ["O", "4a", 0.2412, 0.5448, 0.9424], ["O", "4a", 0.2429, 0.459, 0.1844]]}}, "values": {"volume_Å3_per_atom": 16.03, "density_g_per_cm3": 3.73, "formation_energy_eV_per_atom": -1.994, "band_gap_eV": 3.17, "least_direct_gap_eV": 3.17, "magnetic_order": "none"}, "measured": ["Measured at 295 K: a = 13.260 Å, b = 6.677 Å and c = 10.766 Å (Nordborg et al., Acta Crystallographica C, 2000; COD 2010745). The relaxed volume is 7.6% larger. In the measured cell, the relaxed fractional coordinates put every atom within 0.06 Å of its measured place."], "notes_on_the_results": {"notes": ["Relaxed RbTiO(AsO₄): space group Pna2_1, 64 atoms in the primitive cell, 16.03 Å³ per atom, 3.73 g/cm³", "Neighbours: Rb1 and Rb2 have 9 O at 2.81 to 3.50 Å [more O from 3.89 Å]. Ti1 has 6 O (1 at 1.74 and 5 at 1.98 to 2.22 Å) [TiO₆ octahedron, uneven bonds, angles 77 to 103°]. Ti2 has 6 O at 1.78 to 2.16 Å [TiO₆ octahedron, uneven bonds, angles 84 to 95°]. As1 and As2 have 4 O at 1.69 to 1.74 Å [AsO₄ tetrahedron, angles 104 to 113°]. O1, O6 and O9 have 1 As at 1.71 to 1.74 Å, 1 Ti at 1.98 to 2.13 Å (As–O–Ti 127 to 131°) and 2 Rb at 2.90 to 3.36 Å. O2, O4 and O10 have 1 As at 1.69 to 1.73 Å, 1 Ti at 2.02 to 2.22 Å (As–O–Ti 128 to 132°) and 2 Rb (1 at 2.81 to 2.88 and 1 at 3.17 to 3.29 Å). O3 and O5 have 1 As at 1.71 to 1.73 Å, 1 Ti at 2.04 to 2.08 Å (As–O–Ti 133°) and 1 Rb at 3.13 to 3.50 Å. O7 has 2 Ti at 1.74 and 2.16 Å (140° apart) and 2 Rb at 3.01 and 3.25 Å. O8 has 2 Ti at 1.78 and 1.99 Å (145° apart) and 2 Rb at 2.99 and 3.38 Å. The shortest Rb–As distance is 3.56 Å, Ti–Ti 3.60 Å, Rb–Ti 3.88 Å and Rb–Rb 3.95 Å.", "Formation energy: −1.994 eV per atom, from bcc Rb (space group Im-3m), hcp Ti (space group P6_3/mmc), grey As (space group R-3m) and O₂ molecules.", "Magnetism: no moments survive from a start with parallel spins.", "Band gap (revPBE): 3.17 eV, direct, at Γ."]}, "run_times": {"this_calculation": ["The learned potential PET-MAD, first guess at the structure, which DFT may not use (64 atoms): 22 s on 4 vCPUs (AMD EPYC).", "revPBE single point, 2 runs (64 atoms): 41 s (54 k-points) and 61 s (12 k-points, spin-polarised) on 16 vCPUs (Intel Xeon).", "revPBE relaxation (64 atoms, 12 k-points, 9 steps): 88 s on 16 vCPUs (Intel Xeon).", "revPBE single point with band energies, 2 runs (64 atoms, 8 k-points): 34 s (bands at 16 k-points) and 39 s (bands at 27 k-points) on 16 vCPUs (Intel Xeon).", "Together these used 72 vCPU-minutes."]}}